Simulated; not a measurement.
{"formula": "LiAu2Br5", "space_group": "P1", "property": "refractive index and optical absorption", "method": {"name": "r²SCAN+rVV10 by independent particles, moved to HSE06's gap, without excitons, local fields, phonons or spin–orbit coupling", "program": "dft", "known_error": "In our tests on 54 crystals with direct gaps over 1.2 eV, it missed the refractive index measured below the gap by 3% on average, while Abbe numbers were about a quarter too high, and absorption near the edge was often only half the measured."}, "notes": ["Local fields would lower the index and the absorption most for light polarised perpendicular to its layers. In our tests on four layered semiconductors, that index less the one within the layers was 0.2 to 0.6 too high, so a large birefringence may be half the real one, and a small one many times too small or of the wrong sign. If p, d or f levels of Au form a band edge, spin–orbit coupling mixes them, which can brighten a weak or forbidden transition, though not one that parity forbids, and can shrink the spread between polarisations.", "Coordinates of k are in the reciprocal axes of the conventional cell."], "caution": "The crystal's structure or ground state is in some doubt; see the notes after the results.", "structure": {"cell": {"a": 6.676, "b": 6.626, "c": 7.115, "alpha": 103.91, "beta": 124.64, "gamma": 97.45}, "sites": [["Li", "1a", 0, 0, 0], ["Au", "1a", 0.6898, 0.1637, 0.2884], ["Au", "1a", 0.905, 0.4989, 0.959], ["Br", "1a", 0.1508, 0.2787, 0.8784], ["Br", "1a", 0.4103, 0.9694, 0.3489], ["Br", "1a", 0.7224, 0.7637, 0.0816], ["Br", "1a", 0.7766, 0.6235, 0.6213], ["Br", "1a", 1.0362, 0.3789, 0.3071]], "relaxed_in": "r²SCAN+rVV10", "starting_structure": "a calculated one from the Alexandria database"}, "values": {"refractive_index_at_long_wavelengths": 2.71, "electronic_permittivity": 7.83, "refractive_index_at_589_nm": 2.15, "refractive_index_at_589_nm_by_polarisation": {"at 42° from b": 1.46, "nearly perpendicular to the bc plane": 2.0, "at 28° from c": 2.99}, "birefringence_at_long_wavelengths": 1.66, "birefringence_at_589_nm": 1.537, "abbe_number": null, "onset_of_direct_absorption_at_1_per_μm_eV": 1.23, "onset_above_band_gap_eV": 0.0, "onset_of_direct_absorption_at_10_per_μm_eV": 1.42, "direct_absorption_at_589_nm_per_μm": 28, "efficiency_of_an_ideal_solar_cell_0.5_μm_thick_by_direct_absorption_percent": 33.0}, "ground_state": {"method": "r²SCAN+rVV10", "program": "dft", "energy_above_hull_meV_per_atom": 90, "magnetic_order": "none"}, "notes_on_the_results": {"notes": ["Every transition is moved up by 0.44 eV, which makes the least direct gap 1.23 eV, as in HSE06. That is also its band gap.", "The transition across r²SCAN+rVV10's least direct gap, at the zone-boundary point k = (0, 0.5, −0.5), is weak: its Kane energy 2|p|²/m is 0.65 eV, as a mean over polarisations. No transition at that point up to 3.0 eV higher has a mean Kane energy of 1 eV.", "Some polarisation reaches 1 per μm at 1.23 eV, and at 1.42 eV all of them do, a spread of 0.19 eV. The first polarisation lies at 35° from b and the last at 50° from a, 88° apart.", "Up to 8 eV, the mean ε₂, smoothed by 0.1 eV, has peaks of 15 at 1.6 eV, 4.7 at 2.5 eV, 3.6 at 5.2 eV and 3.9 at 7.7 eV.", "Light of 589 nm lies above the direct gap, so the index there is the real part of a complex one, which we haven't tested and which can change fast with the wavelength. The mean index doesn't rise from 656 nm to 486, where it is 2.28 and 1.91, so it has no Abbe number.", "The mean indices, the absorption, its onsets and the efficiency are from n and k averaged over the three principal polarisations, whose permittivities are the eigenvalues of the complex tensor. The electronic permittivity is the mean of those eigenvalues in the static limit, and so needn't be the mean index squared. At 589 nm the three polarisations have indices of 1.48, 2.01 and 2.95, and coefficients 4πk/λ of 67, 6.2 and 12 per μm. The principal polarisations aren't all linear here, so their indices differ from those of linear ones, which give the birefringence. The onsets that are given for single polarisations are for linear ones, which needn't be these. Where the polarisations differ much, a real film or powder can be far from their mean, depending on its grains' size and orientation. Strong transitions at lower photon energies push at least one polarisation's ε₁ near or below zero there. Local fields and those transitions' lifetimes would move and weaken that resonance, so the values at this wavelength are only rough.", "Sunlight (AM1.5G) offers 38.5 mA/cm² above the band gap of 1.23 eV, of which a film 500 nm thick on a mirror, with no reflection at its front, absorbs 38.3. With only the radiative loss of a perfect absorber with that gap, a film's efficiency would be 33.0%.", "The onsets share the error of HSE06's gap. In our one test on a compound with trivalent Cu, Ag or Au, the mixed-valent AgO, HSE06's gap was a few tenths of an eV narrower than the measured one. But that measurement is probably of its wider, direct gap, so the test may show no error. HSE06 often overstates other metals' gaps between d levels.", "The remaining notes are on the crystal's structure and ground state.", "The crystal's relaxation moved far from the starting structure.", "In our tests on compounds of Rh, Ir, Pd, Pt or Au with oxygen or a halogen, so narrow a gap in r²SCAN+rVV10 was typically 45 to 65% narrower than HSE06's, which may itself be too wide."]}, "run_times": {"this_property": ["HSE06 single point with band energies (8 atoms, 80 k-points, bands at 5 k-points): 36 s on 16 vCPUs (Intel Xeon).", "r²SCAN+rVV10 single point with independent-particle optics (8 atoms, 150 k-points, 81 bands, k·p interpolation between the k-points): 46 s on 16 vCPUs (Intel Xeon).", "r²SCAN+rVV10 single point with independent-particle optics (8 atoms, 150 k-points, 1 k-point for the optics, 14 empty bands): 38 s on 16 vCPUs (Intel Xeon).", "Together these used 32 vCPU-minutes."]}}